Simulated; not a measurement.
{"property": "formation energy and charge levels of a defect in a 2D semiconductor or insulator", "host": "monolayer PtS₂ (1T)", "formula": "PtS2", "defect": "S on a site of Pt", "symbol": "S_Pt", "series": ["Atoms on a site of Pt, in monolayer PtS₂, with what is put in changing", "Monolayers with S on the site of a cation, with the host changing"], "method": "Plane-wave PAW DFT in our DFT code, on a free-standing monolayer that repeats only in its plane, with no symmetry and no vibrations. r²SCAN+rVV10 made 65 rough relaxations in a cell of 36 sites at one k-point, from different sites, remade bonds, random moves and net spins, and from the lowest neutral shapes among 120 relaxations in the learned potential PET-MAD and in another. r²SCAN+rVV10 relaxed the lowest few at each charge in the main cell of 75 sites at Γ, and HSE06, which has no dispersion here, relaxed the lowest few of those, and each charge's shape at the next. r²SCAN+rVV10 also tried HSE06's lowest. rev-vdW-DF2 relaxed only r²SCAN+rVV10's lowest, or failing that HSE06's. Each of these three functionals has its own lattice, which is held. Forces were brought under 0.025 eV/Å. The charges from −2 to +2 were tried. The screened hybrid is a single point on HSE06's structure. It is r²SCAN with a share of exact exchange that follows the sheet's calculated screening, from 7% at short range to 100% at long range. Spin–orbit coupling is only in the values that name it, which are single points with any moment along the normal. Each listed charge's lowest state in the main cell was tested by our DFT code's search for lower electronic states. A charged cell is corrected to a lone defect by our own form of the dielectric-slab correction (after Komsa and others, Phys. Rev. X 4, 031044), with r²SCAN+rVV10's static polarisabilities and the far atoms' potentials.", "lab_check_and_known_error": "This kind missed its lab check for levels, sites and ionisation energies, and passed it for the type of doping. The levels were measured by tunnelling in Mo and W dichalcogenides on substrates, while these sheets are free, and are themselves uncertain by 0.1 to 0.35 eV. With spin–orbit shifts added, HSE06's one-electron levels missed 21 measured depths by 0.30 eV on average (14% of the gap, against a mark of 10%), mostly by being shallower, and ordered 87% of clearly different pairs rightly. Its charge transition levels missed 12 by 0.29 eV (15%), the screened hybrid's by 0.27 (14%), and both ordered only 55% rightly. HSE06 had the measured type of doping in 24 of 26 cases, and the site, shape or spin in 10 of 14, some of them measured on thicker crystals, and two hosts' ionisation energies missed by 3% on average. Before doubtful measurements were set aside those were 25 of 29, 10 of 15 and, for three hosts, 6%. No formation energy was checked against a measurement. In r²SCAN+rVV10, and mostly in Mo and W dichalcogenides, a cell about twice as large moved formation energies and levels by 0.02 eV on average (under 1% of the mean energy or gap), though a shallow carrier's can move by 0.2. In that functional VASP repeated 49 formation energies to 0.02 eV on average (0.7% of their mean size), and 99 levels to under 0.01 eV (0.3% of the gap). In 59 cases from across this kind, a search with three times the starts found an HSE06 state that was over 0.1 eV lower (4% of a typical gap) at 10 of 195 charges, by up to 0.85 eV, though at none in a Mo or W dichalcogenide.", "definitions": "A defect counts as named while its guests stay near their sites and no other atom leaves its own by most of a bond. Other defects of the same atoms, such as swaps, weren't searched in full. Charge transition levels are thermodynamic, between the lowest shapes and spins found at each charge, and include the weakly screened energy of charging a sheet in vacuum. Of the band gaps, only the screened hybrid's and G₀W₀'s have that energy too, so a level just beyond another method's edge (a negative depth) can be inside a free sheet's gap. The screened hybrid's depths can be a few tenths of an eV too large, as its gap is mostly wider than G₀W₀'s and lacks spin–orbit coupling. A substrate or a dielectric would narrow the gap, and make donors and acceptors shallower. A carrier spreads over the cell if its mean weight on the outer half of the atoms is over 60% of that on all. A charge that is only such a carrier isn't counted, and a method that doesn't hold a charge has no value for its levels. A defect that is positive at mid-gap acts as a donor, and one that is negative as an acceptor, while a neutral one may still be a deep trap. There two charges are given where a level lies within 0.1 eV, and a neutral defect's spread carrier counts as given up. The screening length is 2π times the in-plane polarisability. One-electron levels are Kohn–Sham eigenvalues above that method's valence band, aligned by the far atoms with no charge correction. They're among the ten bands on either side of the last filled one, less those that spread over the cell. Without spin or spin–orbit coupling each holds two electrons. HSE06's solid reservoirs have r²SCAN+rVV10's cells, which are scaled to its own minimum unless they hold layers, chains or molecules. In a limit that is rich in one of the host's elements, the monolayer sets the other's, and no further compound is considered. A method in which the monolayer is unstable against its elements has no such limits. Heights count from the bent sheet, and nearest atoms are in Å from the defect's middle, with z along the normal. Moments are Hirshfeld's. A small v is a vacancy.", "notes": ["HSE06 suits metals poorly, so its formation energies that rest on metallic Pt are less sure, though the levels don't rest on that. In HSE06, r²SCAN+rVV10 and rev-vdW-DF2 that metal has a cohesion of about 4.9, 6.1 and 5.9 eV an atom.", "In HSE06 the level to the charge -2 lies well inside the conduction band, and isn't listed.", "In HSE06 the charge -1 is stable over less than 0.15 eV, which is within the method's error."], "host_values": {"lattice_constants_Å": {"HSE06": [3.525], "r²SCAN+rVV10": [3.524], "rev-vdW-DF2": [3.551]}, "bonds_in_HSE06_Å": {"Pt–S": [2.38]}, "band_gap_eV": {"HSE06": 2.69, "screened hybrid": 3.16, "r²SCAN+rVV10": 2.06, "rev-vdW-DF2": 1.76, "r²SCAN+rVV10 with spin–orbit coupling": 2.02, "G₀W₀ from r²SCAN, on HSE06's structure": 3.03}, "valence_band_from_the_vacuum_eV": {"HSE06": -7.02, "screened hybrid": -7.26, "r²SCAN+rVV10": -6.68, "rev-vdW-DF2": -6.56, "r²SCAN+rVV10 with spin–orbit coupling": -6.6}, "static_screening_length_in_r²SCAN+rVV10_Å": 37.1, "carriers_trapped_by_the_perfect_sheet": {"about": "In the same cells and methods, the sheet with no defect was searched for a pair of holes or of electrons that traps itself, from joined atoms and broken bonds, and in HSE06 for a single carrier, from a few distortions. A positive depth means that they are lower trapped than in the band, and a negative one that the state is metastable. No barrier to trapping was calculated, and none of this was checked against a measurement.", "states": [{"carriers": "an electron", "structure_in_HSE06": "No bond is made or broken. The largest moment is 0.37 μB, on Pt.", "transition": "(0/-1)", "below_the_conduction_band_eV": {"HSE06": -0.29, "screened hybrid": 0.0}}, {"carriers": "a hole", "structure_in_HSE06": "No bond is made or broken. The largest moment is 0.27 μB, on S.", "transition": "(+1/0)", "above_the_valence_band_eV": {"HSE06": -0.38}}]}, "formation_energy_eV_per_formula_unit": {"HSE06": -1.43, "r²SCAN+rVV10": -1.1, "rev-vdW-DF2": -0.99}}, "formation_energy_when_neutral_eV": {"from α-S and fcc Pt": {"HSE06": 3.46, "r²SCAN+rVV10": 2.74, "rev-vdW-DF2": 2.3}, "Pt-rich": {"HSE06": 4.18, "r²SCAN+rVV10": 3.29, "rev-vdW-DF2": 2.79}, "S-rich": {"HSE06": 2.02, "r²SCAN+rVV10": 1.64, "rev-vdW-DF2": 1.3}}, "charge_with_the_Fermi_level_at_mid_gap": {"HSE06": "0", "screened hybrid": "0", "r²SCAN+rVV10": "0", "rev-vdW-DF2": "0"}, "charges_stable_within_the_gap": {"HSE06": [1, 0, -1], "screened hybrid": [1, 0, -1]}, "charge_transition_levels": [{"transition": "(+2/+1)", "from_the_vacuum_eV": {"HSE06": -7.34, "screened hybrid": -7.39, "r²SCAN+rVV10": -7.38, "rev-vdW-DF2": -7.39, "r²SCAN+rVV10 with spin–orbit coupling": -7.38}, "above_the_valence_band_eV": {"HSE06": -0.32, "screened hybrid": -0.13, "r²SCAN+rVV10": -0.7, "rev-vdW-DF2": -0.83, "r²SCAN+rVV10 with spin–orbit coupling": -0.78}, "below_the_conduction_band_eV": {"HSE06": 3.01, "screened hybrid": 3.29, "r²SCAN+rVV10": 2.76, "rev-vdW-DF2": 2.59, "r²SCAN+rVV10 with spin–orbit coupling": 2.79}, "notes_on_the_results": {"caution": ["In HSE06 the perfect sheet's own level for trapped holes is deeper than this one or within 0.2 eV of it, so in this step the defect holds them little better, if at all."]}}, {"transition": "(+1/0)", "from_the_vacuum_eV": {"HSE06": -6.17, "screened hybrid": -6.17, "r²SCAN+rVV10": -6.18, "rev-vdW-DF2": -6.26, "r²SCAN+rVV10 with spin–orbit coupling": -6.18}, "above_the_valence_band_eV": {"HSE06": 0.84, "screened hybrid": 1.09, "r²SCAN+rVV10": 0.5, "rev-vdW-DF2": 0.3, "r²SCAN+rVV10 with spin–orbit coupling": 0.42}, "below_the_conduction_band_eV": {"HSE06": 1.84, "screened hybrid": 2.07, "r²SCAN+rVV10": 1.56, "rev-vdW-DF2": 1.46, "r²SCAN+rVV10 with spin–orbit coupling": 1.6}}, {"transition": "(0/-1)", "from_the_vacuum_eV": {"HSE06": -4.36, "screened hybrid": -4.38, "r²SCAN+rVV10": -4.33, "r²SCAN+rVV10 with spin–orbit coupling": -4.33}, "above_the_valence_band_eV": {"HSE06": 2.66, "screened hybrid": 2.89, "r²SCAN+rVV10": 2.35, "r²SCAN+rVV10 with spin–orbit coupling": 2.27}, "below_the_conduction_band_eV": {"HSE06": 0.03, "screened hybrid": 0.28, "r²SCAN+rVV10": -0.29, "r²SCAN+rVV10 with spin–orbit coupling": -0.26}}], "agreement_of_the_methods": "HSE06, r²SCAN+rVV10 and rev-vdW-DF2 agree on the sign of the formation energy from the elements, and span 1.16 eV, or 34% of the largest. HSE06, screened hybrid, r²SCAN+rVV10 and rev-vdW-DF2 agree on its charge at mid-gap. From the vacuum, the 4 functionals' (+2/+1) levels span 0.05 eV, or 2% of HSE06's gap. From the vacuum, the 4 functionals' (+1/0) levels span 0.09 eV, or 3% of HSE06's gap. From the vacuum, the 3 functionals' (0/-1) levels span 0.05 eV, or 2% of HSE06's gap.", "states": [{"charge": 2, "method": "HSE06", "net_spin_μB": 0, "structure": "One S lies on a site of Pt, with 6 S at 2.30 Å.", "Bader_charges_e": ["S +0.29"], "one_electron_levels_in_the_gap_eV": {"HSE06": ["1.08: empty, 82% on S, 18% on Pt", "2.42: empty, 67% on S, 33% on Pt", "2.47 (×2): empty, 63% on S, 37% on Pt"], "r²SCAN+rVV10 with spin–orbit coupling": ["0.38 (×2): empty", "1.70 (×2): empty", "1.78 (×4): empty", "1.88 (×4): empty", "2.00 (×2): empty"]}, "charge_correction_eV": 3.19, "nearest_atoms": ["S 0.00 0.00 0.00", "S 1.67 0.97 -1.24", "S 1.67 -0.97 1.24", "S -1.67 -0.97 1.24", "S 0.00 -1.93 -1.24", "S 0.00 1.93 1.24", "S -1.67 0.97 -1.24", "Pt -1.73 3.00 0.00", "Pt 1.73 -3.00 0.00", "Pt 3.46 0.00 0.00", "Pt 1.73 3.00 0.00", "Pt -1.73 -3.00 0.00", "Pt -3.46 0.00 0.00"]}, {"charge": 1, "method": "HSE06", "net_spin_μB": 1, "structure": "One S lies on a site of Pt, with 6 S at 2.36 (×5) and 2.37 Å.", "largest_moments_μB": ["S 0.14", "S 0.13", "S 0.13", "S 0.13", "S 0.12", "S 0.12", "S 0.06"], "Bader_charges_e": ["S +0.36"], "one_electron_levels_in_the_gap_eV": {"HSE06": ["0.64: up, filled, 81% on S, 19% on Pt", "2.51: up, empty, 69% on S, 31% on Pt", "2.64 (×2): up, empty, 63% on S, 37% on Pt", "1.46: down, empty, 83% on S, 17% on Pt", "2.56: down, empty, 66% on S, 34% on Pt"], "r²SCAN+rVV10 with spin–orbit coupling": ["0.44: filled", "0.78: empty", "1.81: empty", "1.87: empty", "1.94 (×2): empty", "1.97 (×2): empty"]}, "charge_correction_eV": 0.8, "nearest_atoms": ["S 0.00 0.00 0.00", "S 0.00 -1.99 -1.26", "S 1.72 1.00 -1.26", "S 1.73 -1.00 1.26", "S -1.73 1.00 -1.26", "S -1.73 -1.00 1.26", "S 0.00 2.00 1.26", "Pt 1.74 -3.01 0.00", "Pt 3.48 0.00 0.00", "Pt -1.74 -3.01 0.00", "Pt -1.74 3.02 0.00", "Pt 1.74 3.02 0.00", "Pt -3.48 0.00 0.00"]}, {"charge": 0, "method": "HSE06", "net_spin_μB": 0, "structure": "One S lies 0.05 Å along the normal from a site of Pt, with 3 S at 2.31 Å. From it, that site's other neighbours are 3 S at 2.53 Å.", "Bader_charges_e": ["S +0.40"], "one_electron_levels_in_the_gap_eV": {"HSE06": ["1.00: filled, 82% on S, 18% on Pt"], "r²SCAN+rVV10 with spin–orbit coupling": ["0.87 (×2): filled"]}, "nearest_atoms": ["S 0.00 0.00 0.12", "S -1.66 0.96 -1.15", "S 1.67 0.96 -1.15", "S 0.00 -1.93 -1.15", "S 0.00 2.19 1.40", "S -1.89 -1.09 1.40", "S 1.90 -1.10 1.41", "Pt -1.74 3.04 0.05", "Pt 1.74 3.04 0.05", "Pt -1.76 -3.03 0.05", "Pt -3.50 -0.01 0.05", "Pt 1.76 -3.03 0.05", "Pt 3.50 -0.01 0.05"]}, {"charge": -1, "method": "HSE06", "net_spin_μB": 1, "structure": "One S lies 0.06 Å sideways from a site of Pt, with 2 S at 2.21 Å. From it, that site's other neighbours are 4 S at 2.58 (×2), 2.71 and 2.88 Å.", "largest_moments_μB": ["S 0.44", "S 0.28", "S 0.10"], "Bader_charges_e": ["S +0.27"], "one_electron_levels_in_the_gap_eV": {"HSE06": ["0.11 (×2): up, filled, 85% on S, 15% on Pt", "1.12: up, filled, 83% on S, 17% on Pt", "1.33: up, filled, 89% on S, 11% on Pt", "0.09: down, filled, 86% on S, 14% on Pt", "0.14: down, filled, 84% on S, 16% on Pt", "0.36: down, filled, 88% on S, 12% on Pt", "1.29: down, filled, 83% on S, 17% on Pt", "2.57: down, empty, 75% on S, 25% on Pt"], "r²SCAN+rVV10 with spin–orbit coupling": ["0.03: filled", "0.11: filled", "1.05: filled", "1.22: filled", "1.44: filled", "1.96: empty"]}, "charge_correction_eV": 0.82, "nearest_atoms": ["S 0.00 0.00 0.10", "S 0.04 -1.88 -1.06", "S 1.65 0.90 -1.06", "S -0.12 2.25 1.36", "S -2.01 -1.02 1.36", "S -2.00 1.16 -1.31", "S 2.13 -1.23 1.59", "Pt 1.68 3.04 0.05", "Pt -1.79 -2.97 0.05", "Pt 1.77 -3.03 0.12", "Pt 3.51 -0.02 0.12", "Pt -1.85 3.10 0.00", "Pt -3.61 0.05 0.00"], "next_states_found": [{"higher_by_eV": {"HSE06": 0.24}, "net_spin_μB": 1, "structure": "One S lies on a site of Pt, with 6 S at 2.44 (×2) and 2.45 (×4) Å."}]}], "lowest_neutral_shapes_of_the_search": [{"method": "r²SCAN+rVV10, roughly, in the small cell", "above_the_lowest_eV": 0.0, "net_spin_μB": 0, "structure": "One S lies on a site of Pt, with 6 S at 2.41 (×2), 2.44 (×3) and 2.46 Å."}, {"method": "r²SCAN+rVV10, roughly, in the small cell", "above_the_lowest_eV": 1.86, "net_spin_μB": 0, "structure": "One S lies 1.50 Å along the normal and 0.92 Å sideways from a site of Pt, with 3 S at 2.16 (×2) and 2.42 Å. From it, that site's other neighbours are 3 S at 2.90, 3.46 and 4.04 Å. Around a taken site of Pt, S–S has closed from 3.52 to 3.06 Å. Of the host's atoms, these have drawn together: S–S from 3.22 to 2.13 Å. The sheet bends by 0.3 Å across the cell."}], "run_times": ["r²SCAN+rVV10 single point in our DFT code (36 atoms): 13 s on 4 vCPUs (AMD EPYC).", "r²SCAN+rVV10 rough relaxations of the search, up to eight in turn, in our DFT code, 17 runs (36 atoms): 20 to 851 s each on 4 vCPUs (AMD EPYC, Intel Xeon).", "relaxations with a learned potential, and not DFT (36 atoms): 5 s on one shared H100.", "relaxations with the learned potential PET-MAD, and not DFT (36 atoms): 59 s on 16 vCPUs (Intel Xeon).", "r²SCAN+rVV10 single point in our DFT code, 7 runs (75 atoms): 23 to 61 s each on 16 vCPUs (AMD EPYC, Intel Xeon).", "r²SCAN+rVV10 relaxation in our DFT code, 10 runs (75 atoms): 56 to 170 s each on 16 vCPUs (AMD EPYC, Intel Xeon).", "HSE06 single point in our DFT code (75 atoms): 12 s on one H200.", "HSE06 relaxation in our DFT code, 7 runs (75 atoms): 10 to 17 s each on one H200.", "HSE06 relaxation in our DFT code, 4 runs (75 atoms): 82 to 483 s each on 16 vCPUs (AMD EPYC, Intel Xeon).", "HSE06 search for a lower electronic state in our DFT code, 4 runs (75 atoms): 22 to 32 s each on one H200.", "r²SCAN+rVV10 search for a lower electronic state in our DFT code, 5 runs (75 atoms): 100 to 233 s each on 16 vCPUs (AMD EPYC, Intel Xeon).", "screened hybrid single point in our DFT code (75 atoms): 20 s on one H200.", "screened hybrid single point with a search for a lower electronic state in our DFT code, 4 runs (75 atoms): 26 to 60 s each on one H200.", "rev-vdW-DF2 single point in our DFT code (75 atoms): 12 s on 16 vCPUs (AMD EPYC).", "rev-vdW-DF2 relaxation with a search for a lower electronic state in our DFT code, 5 runs (75 atoms): 38 to 130 s each on 16 vCPUs (AMD EPYC, Intel Xeon).", "r²SCAN+rVV10 spin–orbit single point in our DFT code (75 atoms): 12 s on one H200.", "r²SCAN+rVV10 spin–orbit single point with a search for a lower electronic state in our DFT code, 4 runs (75 atoms): 12 to 23 s each on one H200.", "HSE06 search for a lower electronic state in our DFT code (75 atoms): 815 s on 32 vCPUs (AMD EPYC).", "screened hybrid single point with a search for a lower electronic state in our DFT code (75 atoms): 464 s on 32 vCPUs (AMD EPYC).", "r²SCAN+rVV10 spin–orbit single point with a search for a lower electronic state in our DFT code (75 atoms): 203 s on 32 vCPUs (Intel Xeon)."]}